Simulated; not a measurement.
{"formula": "Y4Al4O11", "space_group": "P1", "property": "second-order optical susceptibility", "method": {"name": "r²SCAN perturbation theory to third order, for the electrons at low frequency with the ions held", "program": "The DFT code, with our own scripts for the figures over directions", "known_error": "In our tests on 17 crystals with gaps over 1.5 eV in r²SCAN, a main entry was typically 15% from the one measured with infrared light and at worst 3 times it, in NaNO₂, and small entries were far rougher."}, "notes": ["The response has local fields but no excitons, and keeps r²SCAN's own gap, which is about 2.3 eV on its k-mesh, though a mesh can miss the band edges.", "d is half of χ⁽²⁾, in Voigt's notation with x, y and z along a, b and c. Symmetry, and Kleinman's at low frequency, gives the entries that aren't listed, and all change sign in the inverted crystal.", "A powder's d is Kurtz and Perry's root mean square over orientations, which ignores phase matching. The largest d is a size, without its sign.", "The remaining notes are on the crystal's structure and ground state.", "The gap in r²SCAN is typically 20 to 30% too narrow, by our tests."], "structure": {"cell": {"a": 5.183, "b": 5.309, "c": 7.375, "alpha": 89.96, "beta": 89.92, "gamma": 89.84}, "sites": [["Y", "1a", 0, 0, 0], ["Y", "1a", 0.0222, 0.1017, 0.5], ["Y", "1a", 0.4956, 0.6001, 0.5039], ["Y", "1a", 0.5221, 0.4998, 0.0019], ["Al", "1a", 0.0102, 0.5513, 0.2509], ["Al", "1a", 0.0111, 0.5493, 0.7503], ["Al", "1a", 0.5112, 0.0492, 0.751], ["Al", "1a", 0.5113, 0.0505, 0.2516], ["O", "1a", 0.0941, 0.5709, 0.0002], ["O", "1a", 0.2194, 0.8424, 0.294], ["O", "1a", 0.2186, 0.8432, 0.707], ["O", "1a", 0.3032, 0.3432, 0.2966], ["O", "1a", 0.4267, 0.0738, 0], ["O", "1a", 0.5908, 0.0321, 0.5018], ["O", "1a", 0.7177, 0.7579, 0.7944], ["O", "1a", 0.7194, 0.7603, 0.2058], ["O", "1a", 0.8018, 0.2588, 0.7934], ["O", "1a", 0.8037, 0.2583, 0.2066], ["O", "1a", 0.9266, 0.531, 0.5004]], "relaxed_in": "r²SCAN", "starting_structure": "a calculated one from the Open Quantum Materials Database"}, "values": {"powder_d_pm_per_V": 4.64, "largest_d_with_pump_and_harmonic_polarised_alike_pm_per_V": 8.22, "light_polarised_for_that_d": "at θ = 67° from z and φ = 49° from x", "d_pm_per_V": {"d32": 4.33, "d16": 3.5, "d14": 2.92, "d33": -2.72, "d12": 2.17, "d22": -2.01, "d11": -1.71, "d23": -1.24, "d13": -0.67, "d31": 0.33}, "refractive_indices_for_light_polarised": {"at θ = 22° from z and φ = −171° from x": 2.096, "at θ = 80° from z and φ = −56° from x": 2.152, "at θ = 70° from z and φ = 37° from x": 2.213}, "miller_ratio_pm_per_V": 0.096}, "ground_state": {"method": "r²SCAN", "program": "dft", "energy_above_hull_meV_per_atom": 82, "magnetic_order": "none"}, "notes_on_the_results": {"notes": ["Miller's ratio is the powder's d over the cube of the mean linear susceptibility. The run bounds its own numerical error at 0.01 pm/V in an entry of d."]}, "run_times": {"this_property": ["r²SCAN DFPT Raman tensors and χ⁽²⁾ with their ground state (19 atoms, 75 k-points, further k-points of its own for the field's response): 3.3 min on 16 vCPUs (AMD EPYC)."]}}